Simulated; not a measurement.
{"formula": "RaSn3Br8", "space_group": "R-3m", "property": "spin–orbit splittings at the band edges", "method": {"name": "r²SCAN with spin–orbit coupling", "program": "dft", "known_error": "In our tests on 11 semiconductors with no atom heavier than tellurium, r²SCAN's split-off energies were typically 5% under the measured ones (in Carrier and Wei, arXiv:cond-mat/0403409), while its gaps are usually too narrow, and its spin splittings have had only one test against measurement (Sakano et al., arXiv:1205.3005)."}, "notes": ["The bands, and so the gap, were made self-consistent with spin–orbit coupling, with no atom moved.", "The crystal has an inversion, which with time reversal keeps every level twofold, so no band's spins are split.", "Coordinates of k are in the reciprocal axes of the conventional cell.", "The remaining notes are on the crystal's structure and ground state.", "Nearly all the compounds of Ra from which the hull is built are copies of like elements' compounds, so a missing competing phase is likelier than usual.", "The gap of a halide in r²SCAN+rVV10 is typically 25 to 35% too narrow, by our tests."], "structure": {"cell": {"a": 9.325, "c": 16.997}, "sites": [["Ra", "3a", 0, 0, 0], ["Sn", "9e", 0.5, 0, 0], ["Br", "6c", 0, 0, 0.24], ["Br", "18h", 0.1525, 0.8475, 0.5803]], "relaxed_in": "r²SCAN+rVV10", "starting_structure": "a guess, made by putting other elements into another crystal's structure, with its cell estimated from like compounds, by learned potentials and a fit to DFT's volumes"}, "values": {"r²SCAN_gap_without_the_coupling_eV": 2.19, "r²SCAN_gap_with_the_coupling_eV": 2.12, "valence_top_at": "zone-boundary point k = (0, 0.5, 1)", "conduction_bottom_at": "Γ", "valence_spin_splitting_meV": 0, "valence_spin_splitting_coefficient_α_eV_Å": 0, "conduction_spin_splitting_meV": 0, "conduction_spin_splitting_coefficient_α_eV_Å": 0}, "ground_state": {"method": "r²SCAN+rVV10", "program": "dft", "energy_above_hull_meV_per_atom": 90, "magnetic_order": "none"}, "notes_on_the_results": {"notes": ["Without the coupling, neither edge is a threefold level that lies clear of the other bands, so no split-off energy is given."]}, "run_times": {"this_property": ["r²SCAN single point, 2 runs (12 atoms): 15 s (3×3×3 k-mesh) and 27 s (108 k-points) on 4 vCPUs (Intel Xeon).", "r²SCAN single point with band energies, 3 runs (12 atoms, 3×3×3 k-mesh): from 22 s (bands at 11 k-points) to 36 s (bands at 29 k-points) on 4 vCPUs (Intel Xeon), summing to 92 s.", "r²SCAN+SOC single point with band energies (12 atoms, 3×3×3 k-mesh, with a search for the band edges over many further k-points): 5.8 min on 16 vCPUs (Intel Xeon).", "Together these used 1.7 vCPU-hours."]}}